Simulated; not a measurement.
{"formula": "Rh4Sn3Si", "space_group": "Pm", "property": "Mössbauer parameters", "of": {"nucleus": "119Sn"}, "method": {"name": "r²SCAN", "program": "dft", "known_error": "In our tests its isomer shifts missed 27 measured ones by 0.12 mm/s on average, and its splittings were typically a quarter off, and too large for tin(II)."}, "notes": ["The parameters are for atoms at rest. Velocities are for the γ ray of 23.87 keV. The splitting has the sign of eQVzz, for the excited level's tabulated quadrupole moment Q of −132 mb (Stone, IAEA, INDC(NDS)-0833, 2021). A site's number counts its element's sites in the structure's order.", "The isomer shift is against CaSnO₃ or SnO₂, from the density at the nucleus by a straight line that is fitted to the measured shifts of 27 sites. How well it ranks similar crystals hasn't been tested.", "Spin–orbit coupling is left out, which can move the gradients at and beside Sn. In our tests it moved some heavy elements' by next to nothing, and Bi's in Bi₂Se₃ by over half."], "structure": {"cell": {"a": 5.804, "b": 3.718, "c": 6.532, "beta": 90.37}, "sites": [["Rh", "1a", 0, 0, 0], ["Rh", "1a", 0.4681, 0, 0.9427], ["Rh", "1b", 0.0044, 0.5, 0.4767], ["Rh", "1b", 0.4778, 0.5, 0.5547], ["Sn", "1a", 0.284, 0, 0.32], ["Sn", "1a", 0.7768, 0, 0.6552], ["Sn", "1b", 0.7035, 0.5, 0.1631], ["Si", "1b", 0.2018, 0.5, 0.8294]], "relaxed_in": "r²SCAN", "starting_structure": "a calculated one from the Open Quantum Materials Database"}, "values": {"sites": {"Sn1": {"isomer_shift_mm_per_s": 1.73, "quadrupole_splitting_mm_per_s": 0.7, "Vzz_1e21_V_per_m2": -7.98, "asymmetry": 0.59, "Vzz_axis": "at 28° to its shortest bond (to Rh)"}, "Sn2": {"isomer_shift_mm_per_s": 1.74, "quadrupole_splitting_mm_per_s": -0.61, "Vzz_1e21_V_per_m2": 6.96, "asymmetry": 0.58, "Vzz_axis": "at 85° to its shortest bond (to Rh)"}, "Sn3": {"isomer_shift_mm_per_s": 1.84, "quadrupole_splitting_mm_per_s": 0.72, "Vzz_1e21_V_per_m2": -8.2, "asymmetry": 0.62, "Vzz_axis": "towards a neighbouring Rh"}}, "mean_isomer_shift_mm_per_s": 1.77}, "ground_state": {"method": "r²SCAN", "program": "dft", "energy_above_hull_meV_per_atom": 77, "magnetic_order": "none"}, "notes_on_the_results": {"notes": ["By Löwdin's projections, Sn1's valence shell holds 1.37 s and 2.52 p electrons, of which the p orbital along the axis of Vzz holds 0.88 electrons, and the two across it 0.82 each on average; Sn2's valence shell holds 1.37 s and 2.50 p electrons, of which the p orbital along the axis of Vzz holds 0.79 electrons, and the two across it 0.85 each on average; Sn3's valence shell holds 1.43 s and 2.51 p electrons, of which the p orbital along the axis of Vzz holds 0.88 electrons, and the two across it 0.82 each on average. These counts move charge from anions to cations, so they compare only between sites with like neighbours, and to about 0.03 electron. In our tests an imbalance of under 0.2 electron followed the gradient poorly. In a few test crystals an s electron was worth about +3.6 mm/s of shift, and a p electron −0.4."]}, "run_times": {"this_property": ["r²SCAN single point with electric field gradients, 2 runs (8 atoms): 28 s (1,296 k-points) and 61 s (2,700 k-points) on 16 vCPUs (AMD EPYC).", "r²SCAN single point (8 atoms, 616 k-points): 20 s on 16 vCPUs (AMD EPYC).", "Together these used 29 vCPU-minutes."]}}